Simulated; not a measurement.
{"series": "A molecule parts over two of the surface's atoms (the etchant: X₂; the proton's relay: none; the surface: bare InAs(110); the earlier steps: 2 × X₂ on one In; the atoms to which its halves are drawn: In and As)", "what_changes": "the halogen X", "about": "These values are gathered from the members' own records, and the series may have further members that aren't given here. A pair of members is compared in the methods that have both. The methods disagree on it if two put it in opposite orders, each by more than any stated margin, and it's otherwise too close to tell if one is within that margin. Signs are counted likewise. A percentage is null where the mean size is within the margin. Agreement between methods doesn't show that they're right.", "quantities": [{"quantity": "the adsorption energy, in eV", "methods_and_checks": ["Plane-wave PAW DFT on slabs in the DFT code, with no zero-point terms. A learned potential proposed the structures, r²SCAN+rVV10 converged them, and any other method is a single point on those. This sort of step hasn't been checked against measurements. Where 17 saddles from the same search were set against experiments, mostly for small molecules on silicon and metals, r²SCAN+rVV10's energy from the gas was off by 0.38 eV on average (70% of their mean size), and too low in 16. RPBE has no dispersion term, so can put a state that dispersion binds, as it does a large adsorbed molecule, far too high. The methods' agreement is therefore also counted without it."], "members": [{"member": "F", "note": "Its own record lists a doubt.", "r²SCAN+rVV10": -0.2, "HSE06-D3(BJ)": -0.05, "rev-vdW-DF2": -0.17, "RPBE": 0.03}, {"member": "Cl", "note": "Its own record lists a doubt. Its path starts after some of the surface's atoms have changed their bonds, whose barrier wasn't calculated.", "r²SCAN+rVV10": -0.64, "HSE06-D3(BJ)": -0.48, "rev-vdW-DF2": -0.66, "RPBE": -0.14}], "agreement": {"margin": 0.03, "all methods but RPBE": {"on_each_member's_sign": {"agree": 2, "disagree": 0}, "on_each_pair's_order": {"agree": 1, "disagree": 0}}, "all methods": {"on_each_member's_sign": {"agree": 1, "disagree": 0, "too_close_to_tell": 1}, "on_each_pair's_order": {"agree": 1, "disagree": 0}}, "HSE06-D3(BJ) against r²SCAN+rVV10": {"on_each_member's_sign": {"agree": 2, "disagree": 0}, "on_each_pair's_order": {"agree": 1, "disagree": 0}, "mean_difference": 0.155, "mean_absolute_difference_as_percent_of_the_mean_size": 36.9, "mean_absolute_difference_in_changes_between_members_as_percent_of_their_mean_size": 2.3}, "rev-vdW-DF2 against r²SCAN+rVV10": {"on_each_member's_sign": {"agree": 2, "disagree": 0}, "on_each_pair's_order": {"agree": 1, "disagree": 0}, "mean_difference": 0.005, "mean_absolute_difference_as_percent_of_the_mean_size": 6.0, "mean_absolute_difference_in_changes_between_members_as_percent_of_their_mean_size": 11.4}, "RPBE against r²SCAN+rVV10": {"on_each_member's_sign": {"agree": 1, "disagree": 0, "too_close_to_tell": 1}, "on_each_pair's_order": {"agree": 1, "disagree": 0}, "mean_difference": 0.365, "mean_absolute_difference_as_percent_of_the_mean_size": 86.9, "mean_absolute_difference_in_changes_between_members_as_percent_of_their_mean_size": 61.4}}}, {"quantity": "the reaction energy, in eV", "methods_and_checks": ["Plane-wave PAW DFT on slabs in the DFT code, with no zero-point terms. A learned potential proposed the structures, r²SCAN+rVV10 converged them, and any other method is a single point on those. This sort of step hasn't been checked against measurements. Where 17 saddles from the same search were set against experiments, mostly for small molecules on silicon and metals, r²SCAN+rVV10's energy from the gas was off by 0.38 eV on average (70% of their mean size), and too low in 16. RPBE has no dispersion term, so can put a state that dispersion binds, as it does a large adsorbed molecule, far too high. The methods' agreement is therefore also counted without it."], "members": [{"member": "F", "note": "Its own record lists a doubt. Its path ends as *InF₂–F + F (on 1 As and 1 In).", "r²SCAN+rVV10": -5.48, "HSE06-D3(BJ)": -5.13, "rev-vdW-DF2": -5.14, "RPBE": -4.5}, {"member": "Cl", "note": "Its own record lists a doubt. Its path starts after some of the surface's atoms have changed their bonds, whose barrier wasn't calculated. It's to the lowest product found, which is at another bond or site than the path.", "r²SCAN+rVV10": -2.61, "HSE06-D3(BJ)": -2.61, "rev-vdW-DF2": -2.29, "RPBE": -1.68}, {"member": "Br", "note": "Its own record lists a doubt. In its path's product the new halogen lies nearer to a second cation, In53. Its path ends as *InBr₂–Br + Br (on 1 As), where Br65 is shared with In53.", "r²SCAN+rVV10": -2.95, "HSE06-D3(BJ)": -2.98, "rev-vdW-DF2": -2.73, "RPBE": -2.05}], "agreement": {"margin": 0.03, "all methods but RPBE": {"on_each_member's_sign": {"agree": 3, "disagree": 0}, "on_each_pair's_order": {"agree": 3, "disagree": 0}}, "all methods": {"on_each_member's_sign": {"agree": 3, "disagree": 0}, "on_each_pair's_order": {"agree": 3, "disagree": 0}}, "HSE06-D3(BJ) against r²SCAN+rVV10": {"on_each_member's_sign": {"agree": 3, "disagree": 0}, "on_each_pair's_order": {"agree": 3, "disagree": 0}, "mean_difference": 0.107, "mean_absolute_difference_as_percent_of_the_mean_size": 3.4, "mean_absolute_difference_in_changes_between_members_as_percent_of_their_mean_size": 13.2}, "rev-vdW-DF2 against r²SCAN+rVV10": {"on_each_member's_sign": {"agree": 3, "disagree": 0}, "on_each_pair's_order": {"agree": 3, "disagree": 0}, "mean_difference": 0.293, "mean_absolute_difference_as_percent_of_the_mean_size": 8.0, "mean_absolute_difference_in_changes_between_members_as_percent_of_their_mean_size": 4.2}, "RPBE against r²SCAN+rVV10": {"on_each_member's_sign": {"agree": 3, "disagree": 0}, "on_each_pair's_order": {"agree": 3, "disagree": 0}, "mean_difference": 0.937, "mean_absolute_difference_as_percent_of_the_mean_size": 25.5, "mean_absolute_difference_in_changes_between_members_as_percent_of_their_mean_size": 2.8}}}]}